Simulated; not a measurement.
{"formula": "ScCoSi3", "space_group": "I4mm", "property": "orbital make-up of the electronic states", "method": {"name": "r²SCAN, with Löwdin's projections of the states", "program": "our DFT code", "known_error": "In our tests on 61 crystals, our DFT code and VASP agreed within 0.05 eV on a centre and 1 point on a share nine times in ten, but another choice of orbitals often changes a share by 10 to 60% of itself, and typically moves a centre by 0.1 eV, or by 0.3 for an early metal's d and 0.7 for a metal's p."}, "notes": ["Our DFT code projects the states on free atoms' orbitals, made orthogonal by Löwdin's method, and our own script averages over energy, so counts and shares are approximate.", "A shell's centre is the mean energy of the middle 80% of its filled states, over all its element's atoms, and its marks are the means around their 10% and 90% points. Its count includes its share of the bonds, so a formally empty shell has one too.", "Energies are from the Fermi level, and states are counted down to −12 eV, or −17 for Sc 3d and Si 3p. A shell may have gaps between its marks, so its centre is a mean and needn't be a level. Weight in a distant band can pull a mark far out, and the centre too.", "Densities of states are of both spins, and are converged to about 5%, except beside narrow peaks and in dips. Those at the Fermi level are averaged over about 0.1 eV, so beside a steep edge they take in its tail.", "The rest of the states lies in shells that aren't named, such as most elements' outer s, or in no orbital, as between the atoms. Most metals' empty p shells aren't projected on, so their neighbours' counts and shares take in part of that weight.", "The d shell of Sc is wide enough to take in part of the neighbours' states, so its weight in the filled states and at the Fermi level can be too high.", "The remaining notes are on the crystal's structure and ground state.", "r²SCAN puts the magnetic metals Cr, Fe and Co too low in energy beside many of their compounds, so one that has been made can seem unstable, most of all where that element is among its competing phases."], "caution": "The crystal's structure or ground state is in some doubt; see the notes after the results.", "values": {"filled_shells": {"Sc 3d": {"electrons_per_atom": 1.9, "centre_eV": -2.87, "lower_mark_eV": -7.6, "upper_mark_eV": -0.7}, "Co 3d": {"electrons_per_atom": 8.1, "centre_eV": -2.67, "lower_mark_eV": -4.6, "upper_mark_eV": -1.3}, "Si 3p": {"electrons_per_atom": 2.9, "centre_eV": -4.69, "lower_mark_eV": -9.6, "upper_mark_eV": -1.5}}, "states_at_the_fermi_level_per_eV_per_atom": 0.29, "mean_states_per_eV_per_atom_in_ranges_from_the_fermi_level": {"−1.5 to 0 eV": 0.38, "−0.3 to 0 eV": 0.25, "0 to 0.3 eV": 0.36, "0 to 1.5 eV": 0.44}, "shares_at_the_fermi_level_percent": {"Si 3p": 33, "Sc 3d": 25, "Co 3d": 24, "the rest": 18}, "states_at_the_fermi_level_per_eV_per_atom_of_its_element": {"Sc 3d": 0.37, "Co 3d": 0.35, "Si 3p": 0.16}}, "structure": {"cell": {"a": 3.92, "c": 9.428}, "sites": [["Sc", "2a", 0, 0, 0], ["Co", "2a", 0, 0, 0.343], ["Si", "2a", 0, 0, 0.57], ["Si", "4b", 0, 0.5, 0.2386]], "relaxed_in": "r²SCAN", "starting_structure": "a calculated one from the Alexandria database"}, "ground_state": {"method": "r²SCAN", "program": "our DFT code", "energy_above_hull_meV_per_atom": 85, "magnetic_order": "none"}, "notes_on_the_results": {"notes": ["Within 1.5 eV of the Fermi level the density of states, per eV and atom and averaged over about 0.1 eV, is highest (0.86) at the lower end of that range. Within 1.5 eV of the Fermi level it is lowest (0.25) at −0.15 eV.", "The remaining notes are on the crystal's structure and ground state.", "Another structure of this formula, one built by analogy with a form of ScNiSi₃, in space group Cmmm, lies 66 meV per atom below the crystal."]}, "run_times": {"this_property": ["Our DFT code, r²SCAN single point with density of states (5 atoms, 10×10×10 k-mesh, 18×18×18 k-mesh for the density of states): 44 s on 4 vCPUs (Intel Xeon)."]}}